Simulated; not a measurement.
{"formula": "ScSiSe3", "space_group": "R-3", "property": "point defect", "of": {"defect": "Se vacancy"}, "method": {"name": "HSE06 supercell at one k-point, with the atoms held where r²SCAN+rVV10 left them after a search in PBEsol, and corrected for its size", "program": "VASP 6.6.1, with our DFT code for the band gap and the permittivities, and pydefect 0.10.1 for the correction", "known_error": "Seven anion vacancies' levels were 0.5 eV from measured ones on average."}, "notes": ["Charges from +2 to −2 were calculated, in a supercell of 50 atoms whose images lie 10.0 Å apart. There, at one mean-value k-point, away from Γ, VASP relaxed eleven defect structures with PBEsol, and then, with r²SCAN+rVV10, the best at each charge that the defect held. A relaxation stops, often at its first step in the second functional, once it is predicted to gain under 4 meV more in the first or 8 meV in the second, and that gain is counted. One that runs out of steps may have up to 50 meV left. The size correction (after Kumagai and Oba) uses a static permittivity of 5.7 to 14.7 by axis.", "The remaining notes are on the crystal's structure and ground state.", "The gap in r²SCAN+rVV10 is typically 20 to 30% too narrow, by our tests."], "structure": {"cell": {"a": 6.492, "c": 19.977}, "sites": [["Sc", "6c", 0, 0, 0.1664], ["Si", "6c", 0, 0, 0.4437], ["Se", "18f", -0.0004, 0.34, 0.5857]], "relaxed_in": "r²SCAN+rVV10", "starting_structure": "a guess, made by putting other elements into another crystal's structure, and relaxing or resizing it with learned potentials"}, "values": {"host_band_gap_eV": 2.03, "stable_charges": [2, 0], "further_charges_may_be_stable": true, "transition_levels": [{"charges": "+2/0", "above_valence_band_eV": 1.03, "below_conduction_band_eV": 1.0}]}, "ground_state": {"method": "r²SCAN+rVV10", "program": "our DFT code", "energy_above_hull_meV_per_atom": 0, "magnetic_order": "none"}, "notes_on_the_results": {"notes": ["VASP then ran HSE06 on three of the defect's structures and on the perfect cell, with the atoms held. Those are the states that were stable in r²SCAN or might become so, and the hybrid hasn't tested any other charge. The valence-band top is the perfect cell's highest level, moved by r²SCAN's step from its k-point to the true top, and the gap of 2.0 eV is HSE06's by our DFT code.", "As the Fermi level rises through the gap, the defect's charge goes from +2 to 0. (+2/0) lies 1.03 eV above the valence-band top and 1.00 eV below the conduction-band bottom. It takes more than one electron at once, but there the charge +1 lies 0.06 eV higher, so near that a negative U isn't shown. No negative state was found to be stable in the gap.", "Counting from the valence-band top, the study from r²SCAN+rVV10's energies, in the same gap, has (+2/+1) at 0.91 eV; (+1/0) at 0.91 eV.", "At a charge of 0, its nearest Si (at first 2.29 Å away) moves about 0.45 Å inwards, and its 2 nearest Sc (at first 2.74 Å away) move about 0.15 Å outwards. At a charge of +2, its nearest Si (at first 2.29 Å away) moves about 0.8 Å outwards, and its 2 nearest Sc (at first 2.74 Å away) move about 0.35 Å outwards, and one Se and one Si have formed a bond of 2.56 Å."]}, "run_times": {"this_property": ["Our DFT code, r²SCAN single point, 2 runs (10 atoms): 7 s (50 k-points) and 13 s (196 k-points) on 4 vCPUs (AMD EPYC).", "Our DFT code, r²SCAN single point with band energies, 4 runs (10 atoms): from 7 s (98 k-points, bands at 4 k-points) to 16 s (50 k-points, bands at 65 k-points) on 4 vCPUs (AMD EPYC), summing to 48 s.", "Our DFT code, HSE06 single point with band energies (10 atoms, 81 k-points, bands at 3 k-points): 13 min on 16 vCPUs (AMD EPYC).", "Our DFT code, r²SCAN DFPT Γ-point phonons, permittivity and Born charges with their ground state (10 atoms, 81 k-points, further k-points of its own for the field's response): 57 s on 16 vCPUs (AMD EPYC).", "pydefect, finite-size charge corrections, 13 runs: 2 to 4 s each on 4 vCPUs, summing to 33 s.", "Its runs, timed or not, include those on the perfect crystal, and the semilocal search for the defect's structures."]}}